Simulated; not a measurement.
{"formula": "Ba3Sn2Bi3", "space_group": "C2/m", "property": "plasma frequency and Fermi velocity", "method": {"name": "r²SCAN+rVV10", "program": "The DFT code and BoltzTraP2 26.3.1", "known_error": "In our tests on 28 metals, its plasma frequencies missed the measured ones by 13% in the median and were mostly too high, most of all in the magnets Fe and FeSn, at 1.7 and 2.6 times the measured."}, "notes": ["BoltzTraP2 interpolated the bands from 1505 irreducible k-points. The sums over the Fermi surface are at 300 K, without spin–orbit coupling. The plasma frequency is Drude's, unscreened. All electrons are taken to have one mean free path λ, which isn't calculated. Correlations that make electrons heavier are left out."], "values": {"plasma_frequency_eV": 2.81, "rms_fermi_velocity_1e5_m_per_s": 4.83, "resistivity_times_mean_free_path_1e-16_ohm_m2": 33.4, "lowest_plasma_frequency_eV": 1.92, "highest_plasma_frequency_eV": 3.93, "resistivity_times_mean_free_path_along_best_axis_1e-16_ohm_m2": 18.5, "resistivity_times_mean_free_path_along_worst_axis_1e-16_ohm_m2": 62.2}, "structure": {"cell": {"a": 23.846, "b": 4.995, "c": 5.045, "beta": 93.77}, "sites": [["Ba", "2a", 0, 0, 0], ["Ba", "4i", 0.1529, 0, 0.4944], ["Sn", "4i", 0.2729, 0, 0.1214], ["Bi", "2d", 0, 0.5, 0.5], ["Bi", "4i", 0.394, 0, 1.0018]], "relaxed_in": "r²SCAN+rVV10", "starting_structure": "a calculated one from the Alexandria database"}, "ground_state": {"method": "r²SCAN+rVV10", "program": "dft", "energy_above_hull_meV_per_atom": 53, "magnetic_order": "none"}, "notes_on_the_results": {"notes": ["The plasma frequency is 3.93 eV at 14° from a, 2.14 along b and 1.92 at 14° from the normal to the ab plane, with a root mean square of 2.81. On their own k-mesh, these sums have 0.49 states per eV and atom at the Fermi level.", "The resistivity times λ is 18.5 × 10⁻¹⁶ Ω m² at 18° from a, 50.7 along b and 62.2 at 18° from the normal to the ab plane, with a harmonic mean of 33.4."]}, "run_times": {"this_property": ["r²SCAN+rVV10 single point with band energies, 7 runs (8 atoms, 160 k-points): from 12 s (bands at 83 k-points) to 45 s (bands at 1,505 k-points) on 16 vCPUs (AMD EPYC), summing to 2.6 min.", "BoltzTraP2, band interpolation and Boltzmann transport, 4 runs (8 atoms, 5 bands): from 2 s (83 irreducible k-points) to 11 s (1,505 irreducible k-points) on 4 vCPUs (Intel Xeon), summing to 19 s.", "Together these used 43 vCPU-minutes."]}}